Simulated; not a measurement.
{"formula": "V6RuGa", "space_group": "Pm-3", "property": "orbital make-up of the electronic states", "method": {"name": "r²SCAN, with Löwdin's projections of the states", "program": "our DFT code", "known_error": "In our tests on 61 crystals, our DFT code and VASP agreed within 0.05 eV on a centre and 1 point on a share nine times in ten, but another choice of orbitals often changes a share by 10 to 60% of itself, and typically moves a centre by 0.1 eV, or by 0.3 for an early metal's d and 0.7 for a metal's p."}, "notes": ["Our DFT code projects the states on free atoms' orbitals, made orthogonal by Löwdin's method, and our own script averages over energy, so counts and shares are approximate.", "A shell's centre is the mean energy of the middle 80% of its filled states, over all its element's atoms, and its marks are the means around their 10% and 90% points. Its count includes its share of the bonds, so a formally empty shell has one too.", "Energies are from the Fermi level, and states are counted down to −12 eV, or −17 for V 3d, Ga 4s and Ga 4p. A shell may have gaps between its marks, so its centre is a mean and needn't be a level. Weight in a distant band can pull a mark far out, and the centre too.", "Densities of states are of both spins, and are converged to about 5%, except beside narrow peaks and in dips. Those at the Fermi level are averaged over about 0.1 eV, so beside a steep edge they take in its tail.", "The rest of the states lies in shells that aren't named, such as most elements' outer s, or in no orbital, as between the atoms. Most metals' empty p shells aren't projected on, so their neighbours' counts and shares take in part of that weight."], "values": {"filled_shells": {"V 3d": {"electrons_per_atom": 4.0, "centre_eV": -1.69, "lower_mark_eV": -3.8, "upper_mark_eV": -0.5}, "Ru 4d": {"electrons_per_atom": 7.3, "centre_eV": -3.15, "lower_mark_eV": -4.2, "upper_mark_eV": -1.3}, "Ga 4s": {"electrons_per_atom": 1.2, "centre_eV": -7.5, "lower_mark_eV": -8.5, "upper_mark_eV": -4.1}, "Ga 4p": {"electrons_per_atom": 2.7, "centre_eV": -3.15, "lower_mark_eV": -5.1, "upper_mark_eV": -1.4}}, "states_at_the_fermi_level_per_eV_per_atom": 0.83, "mean_states_per_eV_per_atom_in_ranges_from_the_fermi_level": {"−1.5 to 0 eV": 1.21, "−0.3 to 0 eV": 0.72, "0 to 0.3 eV": 0.79, "0 to 1.5 eV": 0.91}, "shares_at_the_fermi_level_percent": {"V 3d": 85, "Ru 4d": 4, "Ga 4p": 1, "the rest": 10}, "states_at_the_fermi_level_per_eV_per_atom_of_its_element": {"V 3d": 0.94, "Ru 4d": 0.24, "Ga 4s": 0.02, "Ga 4p": 0.089}}, "structure": {"cell": {"a": 4.742}, "sites": [["V", "6f", 0.2462, 0, 0.5], ["Ru", "1a", 0, 0, 0], ["Ga", "1b", 0.5, 0.5, 0.5]], "relaxed_in": "r²SCAN", "starting_structure": "a calculated one, made by putting other elements into a structure from the Materials Project or the Crystallography Open Database and relaxing it with the learned potential PET-OMat"}, "ground_state": {"method": "r²SCAN", "program": "our DFT code", "energy_above_hull_meV_per_atom": 26, "magnetic_order": "none"}, "notes_on_the_results": {"notes": ["Within 1.5 eV of the Fermi level the density of states, per eV and atom and averaged over about 0.1 eV, is highest (1.73) at −0.80 eV. It stays above half of that from −1.93 to −0.43 eV, which reaches beyond those 1.5 eV. Within 1.5 eV of the Fermi level it is lowest (0.38) at +1.15 eV."]}, "run_times": {"this_property": ["Our DFT code, r²SCAN single point with density of states (8 atoms, 8×8×8 k-mesh, 14×14×14 k-mesh for the density of states): 32 s on 4 vCPUs (AMD EPYC)."]}}